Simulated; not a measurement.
{"formula": "BaSr(SeO4)2", "space_group": "R-3", "property": "Seebeck coefficient against doping and temperature", "of": {"carriers": "electrons"}, "method": {"name": "Boltzmann equation at a constant relaxation time, on r²SCAN's bands with spin–orbit coupling", "program": "The DFT code and BoltzTraP2 26.3.1", "known_error": "In our only tests with gaps over 1 eV in r²SCAN, on three oxides and TiCoSb, whose gaps reach 2.2 eV, it fell short of all 14 measured coefficients, typically by a third."}, "notes": ["BoltzTraP2 interpolated the bands from 84 k-points that symmetry leaves distinct, and misses further points near the edges by about 3 meV.", "Each mass is that of one parabolic band with as many electrons and the same conductivity or Seebeck coefficient.", "The values without an axis are for grains of all orientations side by side.", "While one sign of carrier conducts, the coefficient depends on how the relaxation time changes with energy, and not on its length. The second set of values has scattering in proportion to the density of states, which in doped crystals missed measurements by more, nearly always falling short, and sometimes had the wrong sign.", "The highest power factor is sought among the dopings of 10¹⁷ to 10²¹ per cm³ that give the coefficient the carriers' own sign, and leave the Fermi level within 0.5 eV of the gap.", "Doping only moves the Fermi level in the static crystal's bands, which is crude at 10²¹ per cm³. Phonon drag and polarons are left out, and whether the crystal can be so doped or so heated isn't calculated.", "The remaining notes are on the crystal's structure and ground state.", "The gap in r²SCAN is typically 20 to 30% too narrow, by our tests."], "caution": "Some of these results are doubtful; see the notes after them.", "structure": {"cell": {"a": 5.334, "c": 23.062}, "sites": [["Ba", "3a", 0, 0, 0], ["Sr", "3b", 0, 0, 0.5], ["Se", "6c", 0, 0, 0.2548], ["O", "6c", 0, 0, 0.3262], ["O", "18f", 0.0219, 0.3967, 0.4346]], "relaxed_in": "r²SCAN", "starting_structure": "a calculated one from the Alexandria database"}, "values": {"net_doping_per_cm3": [1e+18, 1e+19, 1e+20, 1e+21], "seebeck_coefficient_microvolt_per_K": {"300 K": [-417, -225, -75, null], "600 K": [-508, -312, -135, null], "900 K": [-562, -365, -179, null]}, "seebeck_coefficient_with_scattering_by_density_of_states_microvolt_per_K": {"300 K": [-366, -180, -47, null], "600 K": [-456, -261, -93, null], "900 K": [-507, -311, -129, null]}, "seebeck_coefficient_by_axis_microvolt_per_K": {"a": {"300 K": [-417, -225, -75, null], "600 K": [-508, -312, -135, null], "900 K": [-562, -365, -180, null]}, "c": {"300 K": [-417, -225, -75, null], "600 K": [-508, -312, -135, null], "900 K": [-561, -364, -178, null]}}, "conductivity_over_relaxation_time_1e18_per_ohm_m_s": {"300 K": [0.05, 0.49, 4.7, null], "600 K": [0.047, 0.47, 4.5, null], "900 K": [0.045, 0.45, 4.3, null]}, "conductivity_over_relaxation_time_by_axis_1e18_per_ohm_m_s": {"a": {"300 K": [0.051, 0.51, 4.8, null], "600 K": [0.049, 0.48, 4.6, null], "900 K": [0.046, 0.46, 4.4, null]}, "c": {"300 K": [0.047, 0.47, 4.4, null], "600 K": [0.045, 0.45, 4.3, null], "900 K": [0.043, 0.42, 4.1, null]}}, "fermi_level_above_the_conduction_band_bottom_eV": {"300 K": [-0.06, 0.01, 0.13, null], "600 K": [-0.18, -0.05, 0.12, null], "900 K": [-0.31, -0.13, 0.08, null]}, "conductivity_mass_in_electron_masses": {"300 K": [0.57, 0.57, 0.6, null], "600 K": [0.59, 0.6, 0.63, null], "900 K": [0.63, 0.63, 0.65, null]}, "seebeck_mass_in_electron_masses": {"300 K": [0.55, 0.55, 0.56, null], "600 K": [0.56, 0.56, 0.57, null], "900 K": [0.57, 0.57, 0.57, null]}, "highest_power_factor_over_relaxation_time_1e10_W_per_m_K2_s": {"300 K": 3.0, "600 K": 8.2, "900 K": 14}, "doping_at_that_power_factor_per_cm3": {"300 K": 4e+19, "600 K": 1e+20, "900 K": 2e+20}, "seebeck_coefficient_at_that_power_factor_microvolt_per_K": {"300 K": -130, "600 K": -135, "900 K": -142}, "gap_of_these_bands_eV": 4.78}, "ground_state": {"method": "r²SCAN", "program": "dft", "energy_above_hull_meV_per_atom": 52, "magnetic_order": "none"}, "notes_on_the_results": {"notes": ["The bands have a gap of 4.78 eV, against a gap of 4.79 eV without spin–orbit coupling.", "Within 0.3 eV of their bottom, the conduction bands have minima at Γ (one valley).", "A null Seebeck coefficient at one doping is where the Fermi level would lie over 0.5 eV beyond the gap, which wasn't calculated."]}, "run_times": {"this_property": ["r²SCAN+SOC single point with band energies, 3 runs (12 atoms, 49 k-points): from 12 s (bands at 19 k-points) to 18 s (bands at 35 k-points) on 16 vCPUs, summing to 43 s.", "BoltzTraP2, band interpolation and Boltzmann transport (12 atoms, 12 bands, 84 irreducible k-points): 6 s on 4 vCPUs (AMD EPYC).", "BoltzTraP2, band interpolation and search for valleys (12 atoms, 12 bands, 84 irreducible k-points): 3 s on 4 vCPUs (AMD EPYC).", "Together these used 12 vCPU-minutes."]}}